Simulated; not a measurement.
{"formula": "TeO3", "space_group": "Pnma", "property": "band gap under pressure", "method": {"name": "r²SCAN, from cells of slightly less and more volume with the shape and atoms relaxed, at 0 K", "program": "dft", "known_error": "In our tests of r²SCAN on nine mostly stiff crystals without moments, the gap's dE/d ln V was on average 1.0 eV from the measured one and its dE/dP 7 meV per GPa, though a soft crystal's error per GPa can be many times that."}, "notes": ["The slopes leave out spin–orbit coupling, which can change them.", "The remaining notes are on the crystal's structure and ground state.", "The gap in r²SCAN is typically 20 to 30% too narrow, by our tests."], "structure": {"cell": {"a": 5.201, "b": 7.252, "c": 5.006}, "sites": [["Te", "4a", 0, 0, 0], ["O", "4c", 0.0255, 0.25, 0.1231], ["O", "8d", 0.1907, 0.0608, 0.6848]], "relaxed_in": "r²SCAN", "starting_structure": "a calculated one from the Materials Project"}, "values": {"gap_slope_with_pressure_meV_per_GPa": 56.0, "gap_slope_with_log_volume_eV": -6.51, "least_direct_gap_slope_with_log_volume_eV": -7.61, "hydrostatic_bulk_modulus_GPa": 116}, "ground_state": {"method": "r²SCAN", "program": "dft", "energy_above_hull_meV_per_atom": 17, "band_gap_eV": 1.9, "band_gap_with_spin_orbit_eV": 1.9, "magnetic_order": "none"}, "notes_on_the_results": {"notes": ["With 2% less and more volume (steps of 0.02 in ln V), and the shape and atoms relaxed, the pressure changes by +2.41 and −2.24 GPa, which is a bulk modulus of 116 GPa. Each 1% of volume changes a by 0.24%, b by 0.31% and c by 0.46%.", "The r²SCAN gap changes by +130 meV when squeezed and by −130 meV when stretched, so dE/d ln V is −6.51 eV and dE/dP is 56.0 meV per GPa.", "The least direct gap changes by +152 meV when squeezed and by −152 meV when stretched, so its dE/d ln V is −7.61 eV and its dE/dP is 65.4 meV per GPa.", "The remaining notes are on the crystal's structure and ground state.", "The crystal lies 17 meV per atom above another structure of this formula, a measured one (COD 7035629) in space group R-3c."]}, "run_times": {"this_property": ["r²SCAN relaxation in a fixed cell, 6 runs (16 atoms, 200 k-points): from 8 s (1 step) to 13 s (4 steps) on 16 vCPUs (AMD EPYC), summing to 62 s.", "r²SCAN single point with band energies, 3 runs (16 atoms, 72 k-points): from 16 s (bands at 43 k-points) to 19 s (bands at 44 k-points) on 4 vCPUs (AMD EPYC), summing to 52 s.", "Together these used 20 vCPU-minutes."]}}